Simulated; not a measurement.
{"step": "SiI3CH3* → SiI2CH3* + I*", "face": "C54-TiSi₂(111)", "about": "Part of a network of reactions for the thermal atomic layer deposition of TiSi2 on itself. The slab was cut from the crystal at rev-vdW-DF2's lattice (a = 4.805, b = 8.267, c = 8.541 Å), and is 6.9 Å thick, with its lowest 42% of atoms held and Si outermost. In rev-vdW-DF2 it had the lowest surface energy of 26 endings of 9 low-index faces that aren't polar, each in its smallest cell, at chemical potentials midway between those of the film's equilibria with its two neighbouring solids. In rev-vdW-DF2's tests of this slab with Cl, CO and an adatom, a finer k-mesh than the energies' moved an energy of adsorption by up to 0.01 eV (1.1%), a wider cell (where the site was the same) by 0.006 eV (0.5%), and more held layers by 0.04 eV (3.5%), where the percentages are of those energies' mean size. The film is taken to be this form of the crystal, though it may grow in another, or be amorphous.", "method": "Plane-wave PAW DFT in our DFT code. rev-vdW-DF2 made the structures and vibrations, from starts that learned potentials proposed, and r²SCAN+rVV10, optB88-vdW and RPBE are single points on those structures. optB88-vdW is close kin to rev-vdW-DF2, so their agreement shows little, and RPBE has no dispersion, so it binds large fragments too weakly. A star marks what is adsorbed. Each fragment is alone in its cell on a clean face, where a film that grows is crowded and rough. Energies are electronic, with no zero-point energy unless they say so. The slab is Ti24Si48, with its lowest 30 atoms held, in a cell of 1.36 nm² by 25 Å, with a dipole correction. Its k-mesh is 2×2 shifted for structures and 3×3 for energies, which are extrapolated from a Gaussian smearing of 0.2 eV. Each energy had a search for lower electronic states. rev-vdW-DF2's also tested for a magnet, and the other methods have spin only where it found one. Wavenumbers are with the slab held still, so by the reduced mass the stretch of a bond to one of its atoms is too low, by up to about half where that atom is much the lighter. Reactants and products are each at their lowest found, and apart, from runs that aren't among those timed here. For a metal complex that any cycle doses, a whole silane, H2, O2, O3 and N2O, that is only among the forms in which it lands from the gas. Free molecules and solids were relaxed in rev-vdW-DF2 too, in cells and meshes of their own, and each method has one cutoff for them and the slab. Atoms count as bonded within 1.22 times the sum of their covalent radii plus 0.1 Å, and hollows of different stacking aren't told apart.", "search": "The learned potential PET-MAD began 18 scans and 40 guesses with the bonds half made, and refined the lowest, which it also tried at 24 other places. Another learned potential climbed from 32 copies of the lowest tops. DFT tried 4 of the lowest paths, and a lower one may exist. Moves between sites and conformers are taken to be faster than the step. One calculator jumped between all these structures, which is the likely cause of any warning on its trajectory's energy.", "known_errors": ["Against 15 barriers of small molecules on Ru, Rh, Ir and NiAl, derived from measurements (three are those of functionals that match molecular beams, one of them RPBE), the mean absolute error was 0.41 eV (46% of the mean size) in rev-vdW-DF2, 0.50 (55%) in r²SCAN+rVV10, 0.35 (39%) in optB88-vdW and 0.16 (18%) in RPBE. On average rev-vdW-DF2 put the 7 from the gas 0.56 eV (77%) too low, the 5 splittings on the surface 0.29 eV (31%) too low and the 3 recombinations 0.28 eV (22%) too high. In rev-vdW-DF2, 29 differences between them of over 0.2 eV (0.87 on average) were 58% off, and 86% had the right sign. So rev-vdW-DF2 missed our pass mark (0.2 eV and 25%, with differences under 50% off and 85% right in sign). RPBE met it. Trends between faces are barely tested. No measured case had a halogen, a precursor or a large ligand, or was on Mo or a silicide.", "A random 162 steps were searched again on PET-MAD alone, about three times as hard and from another seed. In rev-vdW-DF2 its top was over 0.1 eV lower (about 14% of a typical barrier) in 24, and that much higher in 11. Only 10 of the lower ones were converged saddles that lead to the products, and those were at most 0.5 eV lower.", "As a test of the program alone, VASP made r²SCAN+rVV10 single points on the same structures for 1099 steps of smaller fragments without spin. Its barriers differed from our DFT code's by a mean 0.004 eV (0.6% of their mean size), and by at most 0.03."], "outcome": "The top is a saddle that was converged on DFT's forces, with a negative curvature along its mode. DFT relaxations from its two sides gave the structures before and after it. Those could stop at 0.05 eV/Å, so either may be a shelf and no true minimum.", "top_above_the_reactants_eV": {"rev-vdW-DF2": 0.27, "r²SCAN+rVV10": 0.35, "optB88-vdW": 0.31, "RPBE": 0.33, "range": "0.08 eV, 25% of their mean size (0.08 eV without RPBE)"}, "top_above_the_free_molecule_eV": {"rev-vdW-DF2": -0.42, "r²SCAN+rVV10": -0.31, "optB88-vdW": -0.46, "RPBE": 0.76, "range": "1.22 eV, 250% of their mean size (0.15 eV without RPBE)", "signs": "differ, but only by RPBE's"}, "reaction_energy_eV": {"rev-vdW-DF2": -1.05, "r²SCAN+rVV10": -0.96, "optB88-vdW": -0.96, "RPBE": -0.81, "range": "0.24 eV, 25% of their mean size (0.09 eV without RPBE)", "signs": "agree"}, "rates": {"about": "By transition-state theory, at kT/h over the highest in free energy of the top and the two sides, with no tunnelling, diffusion or count of equivalent paths. Where two fragments meet, a constant is per site, and is to be multiplied by both coverages. The adsorbate's atoms vibrate harmonically on a rigid slab, with imaginary modes and those under 50 cm⁻¹ raised to that, which understates the entropy of what is loosely bound.", "°C": [200, 300, 400], "forward": {"rev-vdW-DF2_zero_point_change_to_the_top_eV": -0.02, "rev-vdW-DF2_prefactor_over_the_top_at_300_°C_per_s": "3.0e+12", "log10_rate_constant_per_s": {"rev-vdW-DF2": [9.8, 10.3, 10.7], "r²SCAN+rVV10": [8.9, 9.6, 10.0], "optB88-vdW": [9.4, 9.9, 10.3], "RPBE": [9.1, 9.7, 10.2], "range": [0.9, 0.7, 0.7], "range_without_RPBE": [0.9, 0.7, 0.7]}}, "backward": {"rev-vdW-DF2_zero_point_change_to_the_top_eV": 0.0, "rev-vdW-DF2_prefactor_over_the_top_at_300_°C_per_s": "2.6e+12", "log10_rate_constant_per_s": {"rev-vdW-DF2": [-1.5, 0.9, 2.6], "r²SCAN+rVV10": [-1.5, 0.9, 2.6], "optB88-vdW": [-1.0, 1.3, 3.0], "RPBE": [0.2, 2.4, 3.9], "range": [1.7, 1.5, 1.3], "range_without_RPBE": [0.5, 0.4, 0.4]}}, "from_the_gas": {"about": "Of an ideal gas that is trapped at every collision, and then either leaves or takes this step, on 15 sites a nm².", "collisions_per_site_and_s_at_10_Pa": [3900.0, 3600.0, 3300.0], "log10_chance_per_collision": {"rev-vdW-DF2": [-0.9, -1.5, -1.8], "r²SCAN+rVV10": [-2.0, -2.4, -2.6], "optB88-vdW": [-0.5, -1.1, -1.5], "RPBE": [-13.4, -11.8, -10.6], "range": [12.9, 10.7, 9.1], "range_without_RPBE": [1.5, 1.3, 1.1]}}}, "in_rev-vdW-DF2": {"apart": {"SiI3CH3*": "I to 1 Ti", "SiI2CH3*": "Si to 1 Si and 1 Ti; I to 1 Si", "I*": "I to 1 Si and 1 Ti"}, "along_the_path": {"before": {"eV_against_the_top_on_the_structures_mesh": -0.2, "parting_Si5–I7_Å": 2.46, "bonded": "I to 1 Ti"}, "top": {"eV_against_the_top_on_the_structures_mesh": 0.0, "parting_Si5–I7_Å": 2.61, "bonded": "I to 1 Ti (×2)"}, "after": {"eV_against_the_top_on_the_structures_mesh": -0.89, "parting_Si5–I7_Å": 3.51, "bonded": "Si to 1 Si; I to 1 Ti; I to 1 Si and 1 Ti"}}, "at_the_top": {"bonds_to_the_slab_Å": {"I6–Ti(s)": [3.19], "I7–Ti(s)": [3.08]}, "own_bonds_Å": {"C1–H2": 1.1, "C1–H3": 1.1, "C1–H4": 1.1, "C1–Si5": 1.87, "Si5–I6": 2.58, "Si5–I7": 2.61, "Si5–I8": 2.47}, "bader_charge_e": -0.11, "bader_charges_e": {"C1": -0.73, "H2": 0.04, "H3": 0.04, "H4": 0.04, "Si5": 1.62, "I6": -0.35, "I7": -0.33, "I8": -0.46}, "work_function_eV": {"clean": 4.68, "with_it": 4.39}, "d_band_centre_of_the_bonded_atoms_when_clean_eV": 1.13, "largest_move_of_a_slab_atom_Å": 0.19, "wavenumbers_cm-1": "38i 14 19 29 34 51 66 71 82 129 147 156 192 293 331 678 759 769 1217 1378 1385 2934 3017 3029", "structure_Å": "C1 0.00 0.00 3.09; H2 -0.90 -0.43 3.55; H3 -0.23 0.30 2.06; H4 0.32 0.88 3.67; Si5 1.37 -1.28 3.13; I6 3.51 -0.16 2.21; I7 0.45 -3.53 2.18; I8 1.90 -1.81 5.49; Ti(s) 3.12 0.40 -0.91; Ti(s) 0.18 -3.45 -0.90"}}, "notes": ["SiI3CH3* is taken as it lands from the gas, with no full bond from its Si to the slab. A form with one may be much lower, and may be the one in which it lands on another face.", "In RPBE the reactant lies above the free molecule at this structure, so that method's rates here mean little."], "run_times": ["a search for a fragment's poses with the learned potential PET-MAD (80 atoms): 582 s on 16 vCPUs (AMD EPYC).", "a search for a step's saddles with the learned potential PET-MAD (80 atoms): 1,095 s on 16 vCPUs (AMD EPYC).", "rev-vdW-DF2 search for a saddle and its ends in our DFT code, with the learned potential PET-MAD choosing the steps, 2 runs (80 atoms): 507 to 1,056 s each on 16 vCPUs (AMD EPYC).", "rev-vdW-DF2 relaxation of a slab in our DFT code (72 atoms): 25 s on 16 vCPUs (AMD EPYC).", "rev-vdW-DF2 single point on a slab in our DFT code, with a search for lower electronic states, 3 runs (72 to 80 atoms): 14 to 272 s each on 16 vCPUs (AMD EPYC).", "r²SCAN+rVV10 single point on a slab in our DFT code, with a search for lower electronic states, 2 runs (72 to 80 atoms): 85 to 122 s each on 16 vCPUs (AMD EPYC).", "optB88-vdW single point on a slab in our DFT code, with a search for lower electronic states, 2 runs (72 to 80 atoms): 27 to 79 s each on 16 vCPUs (AMD EPYC).", "RPBE single point on a slab in our DFT code, with a search for lower electronic states, 2 runs (72 to 80 atoms): 19 to 30 s each on 16 vCPUs (AMD EPYC).", "searches for saddles and their ends with a learned potential, and not DFT (80 atoms): 19 s on one shared H100.", "rev-vdW-DF2 force constants of an adsorbate by finite differences in our DFT code, 2 runs (80 atoms): 285 to 444 s each on 16 vCPUs (AMD EPYC)."]}